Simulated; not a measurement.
{"formula": "CeNbN3", "space_group": "P2_1/m", "property": "band gap", "method": {"name": "HSE06, without phonons or spin–orbit coupling, but for the values that name the coupling", "program": "dft", "known_error": "In our three tests on gaps that end in an empty f level, HSE06 without spin–orbit coupling lay 0 to 1.1 eV above the measured optical gap."}, "notes": ["HSE06's band edges were sought on its k-mesh, at points where the ground state's bands lie at or near their edges, and where its own levels pointed to a narrower gap. So a place that symmetry doesn't fix is usually taken from those bands, and is only rough.", "Coordinates of k are in the reciprocal axes of the conventional cell."], "caution": "The crystal's structure or ground state is in some doubt; see the notes after the results.", "structure": {"cell": {"a": 5.557, "b": 3.806, "c": 7.649, "beta": 105.45}, "sites": [["Ce", "2e", 0.2155, 0.25, 0.3733], ["Nb", "2e", 0.4148, 0.25, 0.8289], ["N", "2e", 0.0876, 0.25, 0.6753], ["N", "2e", 0.4363, 0.25, 0.1131], ["N", "2e", 0.5675, 0.25, 0.6249]], "relaxed_in": "r²SCAN", "starting_structure": "a calculated one, made by putting other elements into a structure from the Materials Project or the Crystallography Open Database and relaxing it with the learned potential PET-OMat"}, "values": {"band_gap_eV": 2.1, "gap_type": "indirect", "valence_top_at": "near k = (0.49, 0.17, −0.49)", "conduction_bottom_at": "Γ", "least_direct_gap_eV": 2.14, "least_direct_gap_at": "Γ", "band_gap_with_spin_orbit_eV": 2.05}, "ground_state": {"method": "r²SCAN", "program": "dft", "energy_above_hull_meV_per_atom": 30, "band_gap_eV": 1.27, "magnetic_order": "none"}, "notes_on_the_results": {"notes": ["The gap with spin–orbit coupling is HSE06's, less the 0.05 eV that the coupling takes from the gap in r²SCAN on this structure.", "The remaining notes are on the crystal's structure and ground state.", "The crystal lies 30 meV per atom above another structure of this formula, one from our own calculations in space group Pnma."]}, "run_times": {"this_property": ["HSE06 single point with band energies (10 atoms, 96 k-points, bands at 8 k-points): 60 s on 16 vCPUs (Intel Xeon 6975P-C).", "r²SCAN+SOC single point with band energies (10 atoms, 60 k-points, with a search for the band edges over many further k-points): 10 s on 16 vCPUs (AMD EPYC).", "Together these used 19 vCPU-minutes.", "Of these, the runs added for a study of the band edges with spin–orbit coupling (methods run: r²SCAN+SOC) used 2.7 vCPU-minutes.", "A calculation may also rest on runs that weren't added for it."]}}